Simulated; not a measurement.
{"formula": "Ta2CoRhSn2", "space_group": "Pm", "property": "effective masses", "method": {"name": "r²SCAN without spin–orbit coupling or phonons, as the bare bands' conductivity masses, averaged over each edge's carriers at 300 K", "program": "The DFT code and BoltzTraP2 26.3.1", "known_error": "We have no test on the edges of a gap that may lie between d levels, whose masses depend strongly on the functional."}, "notes": ["A carrier's mass is the harmonic mean over directions.", "The distance to the next band is the least at one k-point, among the states within 0.1 eV of the edge.", "Spin–orbit coupling on its heavy atoms can change the masses markedly.", "Coordinates of k are in the reciprocal axes of the conventional cell.", "The remaining notes are on the crystal's structure and ground state.", "r²SCAN puts the magnetic metals Cr, Fe and Co too low in energy beside many of their compounds, so one that has been made can seem unstable, most of all where that element is among its competing phases.", "In an intermetallic compound, boride, carbide or silicide of a transition metal, the gap in r²SCAN can be too wide as well as too narrow."], "structure": {"cell": {"a": 7.407, "b": 4.268, "c": 14.169, "beta": 99.88}, "sites": [["Ta", "1a", 0, 0, 0], ["Ta", "1a", 0.2425, 0, 0.7491], ["Ta", "1a", 0.4902, 0, 0.4899], ["Ta", "1a", 0.7513, 0, 0.2491], ["Ta", "1b", 0.2383, 0.5, 0.2479], ["Ta", "1b", 0.4856, 0.5, 0.9959], ["Ta", "1b", 0.7419, 0.5, 0.7458], ["Ta", "1b", 0.9914, 0.5, 0.4894], ["Co", "1a", 0.0569, 0, 0.186], ["Co", "1a", 0.3029, 0, 0.9352], ["Co", "1a", 0.8063, 0, 0.4297], ["Co", "1b", 0.3028, 0.5, 0.4293], ["Rh", "1a", 0.5539, 0, 0.6821], ["Rh", "1b", 0.0544, 0.5, 0.683], ["Rh", "1b", 0.5564, 0.5, 0.1849], ["Rh", "1b", 0.8062, 0.5, 0.9353], ["Sn", "1a", 0.1195, 0, 0.3706], ["Sn", "1a", 0.3615, 0, 0.121], ["Sn", "1a", 0.6101, 0, 0.8736], ["Sn", "1a", 0.8652, 0, 0.6127], ["Sn", "1b", 0.1241, 0.5, 0.874], ["Sn", "1b", 0.3636, 0.5, 0.6129], ["Sn", "1b", 0.6185, 0.5, 0.3742], ["Sn", "1b", 0.8763, 0.5, 0.125]], "relaxed_in": "r²SCAN", "starting_structure": "a calculated one from the Open Quantum Materials Database"}, "values": {"electron_mass_mₑ": 1.5, "electron_masses_by_direction_mₑ": {"at 5° from the normal to the bc plane": 1.1, "along b": 1.4, "at 5° from c": 2.6}, "electron_density_of_states_mass_mₑ": 1.4, "effective_density_of_conduction_states_at_300_K_per_cm3": 4.3e+19, "conduction_bottom_at": "zone-boundary point k = (0.5, 0.5, −0.5)", "distance_to_the_next_conduction_band_eV": 0.19, "hole_mass_mₑ": 1.5, "hole_masses_by_direction_mₑ": {"along b": 0.93, "at 2° from a": 1.3, "at 2° from the normal to the ab plane": 5.3}, "hole_density_of_states_mass_mₑ": 2.1, "effective_density_of_valence_states_at_300_K_per_cm3": 7.5e+19, "valence_top_at": "Γ", "distance_to_the_next_valence_band_eV": 0.0}, "ground_state": {"method": "r²SCAN", "program": "dft", "energy_above_hull_meV_per_atom": 14, "magnetic_order": "none"}, "run_times": {"this_property": ["r²SCAN single point with band energies, 6 runs (24 atoms, 24 k-points): from 17 s (bands at 14 k-points) to 2.8 min (bands at 320 k-points) on 16 vCPUs (AMD EPYC), summing to 9.2 min.", "BoltzTraP2, band interpolation and Boltzmann transport (24 atoms, 14 bands, 543 irreducible k-points): 27 s on 4 vCPUs (AMD EPYC).", "Together these used 2.5 vCPU-hours."]}}